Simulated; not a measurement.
{"formula": "Rb6PoO6", "space_group": "R-3", "property": "electric field gradients and quadrupole couplings", "method": {"name": "r²SCAN", "program": "dft", "known_error": "In our tests on 74 crystals, 83 quadrupole couplings of various elements lay typically 10% from the measured ones, and within 25% four times in five, though small ones can be far off."}, "notes": ["The gradients are for atoms at rest. Vzz is the tensor's principal value of largest size. A coupling is the size of eQVzz/h, for the isotope's tabulated quadrupole moment Q (Stone, IAEA, INDC(NDS)-0833, 2021).", "Spin–orbit coupling is left out, which can move the gradients at and beside Po. In our tests it moved some heavy elements' by next to nothing, and Bi's in Bi₂Se₃ by over half.", "We haven't compared a gradient at Po with measurement, so the known error doesn't cover it.", "The remaining notes are on the crystal's structure and ground state.", "Nearly all the compounds of Po from which the hull is built are copies of like elements' compounds, so a missing competing phase is likelier than usual."], "caution": "The crystal's structure or ground state is in some doubt; see the notes after the results.", "values": {"sites": {"Rb": {"Vzz_1e21_V_per_m2": -12.1, "asymmetry": 0.66, "Vzz_axis": "at 56° to its shortest bond (to O)", "isotope": "87Rb", "quadrupole_coupling_size_MHz": 39.1, "highest_NQR_line_MHz": 20.9}, "Po": {"Vzz_1e21_V_per_m2": 0.51, "asymmetry": 0.0}, "O": {"Vzz_1e21_V_per_m2": 13.1, "asymmetry": 0.05, "isotope": "17O", "quadrupole_coupling_size_MHz": 8.11, "highest_NQR_line_MHz": 2.43}}}, "structure": {"cell": {"a": 10.456, "c": 8.807}, "sites": [["Rb", "18f", 0.0458, 0.2551, 0.6644], ["Po", "3a", 0, 0, 0], ["O", "18f", 0.0331, 0.1778, 0.1379]], "relaxed_in": "r²SCAN", "starting_structure": "a guess, made by putting other elements into another crystal's structure, with its cell estimated from like compounds, by learned potentials and a fit to DFT's volumes"}, "ground_state": {"method": "r²SCAN", "program": "dft", "energy_above_hull_meV_per_atom": 0, "magnetic_order": "none"}, "notes_on_the_results": {"notes": ["The remaining notes are on the crystal's structure and ground state.", "Spin–orbit coupling narrows the gap in r²SCAN little, if at all. In our tests on such compounds of Pb, Bi or Po, that gap was typically 20 to 30% narrower than HSE06's, which may itself be too wide."]}, "run_times": {"this_property": ["r²SCAN single point with electric field gradients (13 atoms, 160 k-points): 29 s on 4 vCPUs (Intel Xeon)."]}}